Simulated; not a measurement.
{"material": "amorphous SiO₂/largely crystalline HfO₂ with an oxide layer of 75% Pm and 25% Mg", "family": "dipole layers between amorphous silica and largely crystalline hafnia", "design": {"dopant": "Pm", "codopant": "Mg", "share": 25}, "added_cations_1e14_per_cm2": {"Mg": 1.81, "Pm": 5.44}, "method": "Learned potentials made this structure. NEP89 quenched the two films, and PET-MAD relaxed them, and then, with every mass set to 25 u, melted the middle of the stack at 5000 K, held it at 3200 K for 4.5 ps, cooled it to 1400 K in 9 ps and then to 100 K, and relaxed it. r²SCAN in our DFT code at 500 eV (PAW, Γ point, dipole correction) then relaxed it for up to 12 steps, towards 0.12 eV/Å. Atoms tagged 0 stayed where the potentials put them, and those tagged 2 moved as one body. The undoped stacks' and crystalline oxides' values were calculated beforehand in our DFT code, with the same PAW files. A threshold shift is the vacuum step of a blank, which is the same stack with a layer of HfO₂, less this stack's. The learned potential is poor for open 4f shells, so it melted La in place of Pm, and only the DFT relaxation tells the two apart. There Pm is trivalent, with its 4f electrons held in the core, so their levels are left out of the gap.", "check_against_measurements": "This method missed its check: for six elements, differences between mean shifts were 0.32 V off, where 0.25 was allowed and predicting no change gives 0.44. That supports a large change's direction, and not its size. The other quantities are unchecked. No measured shift was compared for Pm.", "limits": "There is no silicon channel, gate metal or fixed charge, and the layer was put at the interface by hand. The potentials have no explicit long-range electrostatics. PET-MAD's energies favour large dipoles more than r²SCAN's do, so it probably exaggerates differences between layers. The slab's free faces can set its gap. The melt's height is fixed by an assumed volume for each oxide, which the added thickness mostly repeats.", "note": "This is one small glass. Its step scatters from glass to glass by 0.6 to 1.2 V, depending on the layer, so only the mean of many is a prediction. A state's shares are as our DFT code divides it among the atoms, and another division would give other shares.", "caution": "Some of these results are doubtful; see the notes after them.", "zero_of_the_shifts": "The blank only adds HfO₂ to HfO₂, which should shift nothing, yet its vacuum step lies 0.26 ± 0.05 V from that of the stack with no layer, for an unknown cause. So the zero of these shifts is unsure by about that much, and those from the blank were mostly more negative than the measured ones.", "threshold_shift_of_all_cells_V": {"mean": -0.619, "standard_error": 0.078, "cells": 128, "mean_from_the_stack_with_no_layer": -0.355}, "r2SCAN": {"vacuum_step_hafnia_less_silica_eV": -0.236, "slab_gap_eV": 4.095, "highest_filled_state_shares": {"Si": 0.0, "O": 0.95, "Hf": 0.04, "Pm": 0.01, "Mg": 0.0}, "lowest_empty_state_shares": {"Si": 0.12, "O": 0.54, "Hf": 0.24, "Pm": 0.09, "Mg": 0.01}, "threshold_shift_V": -1.005, "largest_force_left_eV_per_angstrom": 1.169, "dopants": {"Mg": {"effective_coordination_number": 3.97, "oxygen_bond_angstrom": 1.984, "share_of_its_oxygens_on_Si": 0.62, "share_of_its_oxygens_on_Hf": 0.38}, "Pm": {"effective_coordination_number": 5.19, "oxygen_bond_angstrom": 2.336, "share_of_its_oxygens_on_Si": 0.52, "share_of_its_oxygens_on_Hf": 0.61}}, "Si_O_Si_bridges": 38, "oxygens_on_one_Si": 21, "O_O_bonds": 0}, "structure_from_the_learned_potentials": {"cell_angstrom": [10.5, 10.5, 29.0], "elements": "Si Si O O O O Si Si O Si Si Si O O Si O O O O O Si Si Si O Si Si O O Si Si O Si O O O O O Si Si O O O O O O O O O O O Si O Si O O O Si O O O Si O O O O O O O O Si Si O O O O O Hf Hf Hf O O O Hf O O O O O Hf O Hf O Hf O O O O Hf O O Hf O Hf Hf Hf O O Hf Hf O Hf O O O O O Hf O O O O O Hf Hf Hf O Hf O Hf O O O O O O Hf O O O O O Hf O Hf O O O Pm Mg Pm Pm Mg O O O O O O Pm Pm O Pm O", "tags": "1110111010001000001010101001111100010000111001100100101001011110011001011121111112121222212121211222122211121122221211122121211222111122222211211111111111111111111", "positions_angstrom": [[2.232, 0.444, 12.028], [8.161, 1.039, 9.19], [1.9, 5.757, 9.528], [2.651, 1.291, 7.192], [2.84, 0.284, 13.55], [9.178, 8.881, 11.769], [7.346, 2.513, 18.862], [8.625, 1.405, 6.082], [7.548, 6.91, 12.57], [2.862, 2.906, 7.122], [1.826, 6.92, 8.475], [10.411, 3.842, 6.033], [6.347, 4.426, 11.053], [6.499, 3.457, 7.356], [7.624, 4.631, 7.4], [4.256, 3.054, 6.201], [7.015, 5.874, 6.576], [8.949, 10.359, 5.66], [6.57, 9.358, 12.106], [7.37, 8.236, 5.534], [9.592, 10.446, 11.726], [3.783, 0.12, 7.23], [2.405, 4.305, 9.932], [3.461, 9.398, 6.198], [7.674, 8.258, 11.695], [7.291, 8.768, 8.74], [8.755, 1.414, 7.726], [4.605, 6.603, 12.978], [3.659, 5.953, 14.103], [7.69, 3.987, 10.293], [8.826, 0.728, 12.89], [4.76, 3.132, 14.101], [2.096, 7.242, 5.329], [6.136, 8.044, 7.85], [7.091, 1.838, 5.596], [6.164, 3.889, 14.529], [9.135, 4.276, 6.946], [0.604, 6.722, 5.816], [6.324, 7.329, 6.387], [3.176, 3.6, 8.581], [0.294, 2.474, 12.785], [0.685, 10.453, 12.062], [7.41, 2.376, 9.824], [7.843, 4.937, 8.964], [9.776, 2.42, 5.451], [7.448, 7.923, 10.09], [1.801, 8.316, 9.316], [1.421, 3.504, 6.616], [3.222, 7.095, 7.652], [8.991, 3.946, 11.285], [3.409, 7.758, 6.174], [8.639, 8.682, 7.781], [0.741, 5.708, 14.226], [4.869, 7.239, 5.665], [4.303, 7.733, 10.348], [10.0, 7.893, 5.552], [8.78, 8.806, 6.133], [2.731, 1.689, 11.182], [7.026, 10.352, 8.988], [0.141, 5.001, 12.876], [0.05, 3.708, 11.841], [2.11, 6.494, 13.843], [1.029, 3.699, 10.548], [5.224, 0.85, 7.005], [3.758, 9.966, 8.691], [4.991, 2.174, 12.864], [3.66, 4.433, 10.912], [0.204, 5.249, 5.196], [0.657, 6.54, 7.434], [3.278, 8.852, 9.841], [5.748, 2.313, 6.484], [9.3, 0.568, 10.226], [2.111, 9.494, 16.213], [6.143, 9.707, 19.853], [7.94, 2.54, 23.799], [1.106, 4.835, 15.561], [0.428, 3.251, 16.629], [4.881, 4.354, 19.669], [4.905, 7.877, 19.626], [4.061, 6.516, 15.566], [6.181, 7.769, 17.883], [2.69, 6.045, 23.792], [7.547, 6.207, 18.219], [10.382, 2.543, 23.741], [8.543, 1.495, 19.111], [7.942, 6.039, 23.794], [2.683, 9.544, 23.796], [10.335, 7.796, 21.785], [9.086, 7.792, 23.371], [9.508, 3.641, 18.002], [6.5, 9.54, 22.271], [4.466, 2.354, 15.521], [9.087, 0.789, 23.373], [3.814, 6.026, 19.673], [7.613, 4.287, 21.982], [4.74, 9.685, 15.287], [3.605, 9.639, 19.992], [3.834, 0.791, 23.372], [5.086, 0.79, 21.787], [7.615, 0.788, 21.985], [2.255, 9.597, 18.38], [5.086, 7.789, 21.785], [3.834, 7.793, 23.368], [3.836, 4.292, 23.373], [10.303, 0.685, 19.713], [7.264, 5.33, 16.383], [1.253, 1.714, 15.531], [1.25, 6.045, 22.265], [9.964, 1.447, 14.387], [6.325, 6.211, 20.014], [6.5, 6.039, 22.27], [7.614, 7.792, 21.983], [5.086, 4.291, 21.788], [10.337, 0.791, 21.786], [1.024, 9.476, 20.147], [10.383, 6.044, 23.739], [3.237, 0.536, 15.649], [9.063, 9.467, 19.593], [6.579, 1.901, 17.537], [2.364, 7.796, 21.977], [2.365, 0.795, 21.98], [3.741, 0.523, 17.762], [6.499, 2.537, 22.272], [6.026, 3.673, 16.59], [1.247, 9.545, 22.266], [6.328, 2.317, 20.137], [4.612, 0.854, 19.671], [10.378, 9.545, 23.741], [1.25, 2.544, 22.268], [2.689, 2.544, 23.797], [9.093, 5.942, 19.517], [3.019, 9.68, 11.25], [1.04, 6.088, 20.112], [3.665, 8.072, 18.002], [5.125, 9.54, 23.739], [9.087, 4.289, 23.369], [5.131, 2.54, 23.745], [5.132, 6.044, 23.745], [7.935, 9.541, 23.804], [2.365, 4.294, 21.982], [0.827, 0.548, 18.07], [0.063, 4.343, 19.595], [10.336, 4.29, 21.783], [10.178, 7.724, 19.569], [0.689, 2.502, 20.209], [9.288, 10.469, 15.676], [9.343, 3.098, 15.218], [7.597, 9.83, 17.935], [4.785, 8.107, 16.424], [2.606, 5.993, 17.606], [10.466, 8.629, 15.934], [4.926, 5.981, 11.113], [1.5, 4.091, 18.142], [3.653, 4.328, 13.961], [0.972, 7.904, 18.022], [4.59, 4.476, 17.601], [3.828, 2.675, 19.787], [10.004, 6.658, 14.661], [4.826, 2.365, 10.702], [4.629, 9.0, 13.006], [6.96, 4.103, 18.627], [8.067, 5.273, 13.999], [8.836, 7.734, 17.668]]}, "structure_after_r2SCAN": {"cell_angstrom": [10.5, 10.5, 29.0], "elements": "Si Si O O O O Si Si O Si Si Si O O Si O O O O O Si Si Si O Si Si O O Si Si O Si O O O O O Si Si O O O O O O O O O O O Si O Si O O O Si O O O Si O O O O O O O O Si Si O O O O O Hf Hf Hf O O O Hf O O O O O Hf O Hf O Hf O O O O Hf O O Hf O Hf Hf Hf O O Hf Hf O Hf O O O O O Hf O O O O O Hf Hf Hf O Hf O Hf O O O O O O Hf O O O O O Hf O Hf O O O Pm Mg Pm Pm Mg O O O O O O Pm Pm O Pm O", "tags": "1110111010001000001010101001111100010000111001100100101001011110011001011121111112121222212121211222122211121122221211122121211222111122222211211111111111111111111", "positions_angstrom": [[2.363, 0.446, 11.831], [8.172, 1.032, 9.205], [1.842, 5.734, 9.508], [2.651, 1.291, 7.192], [3.006, 0.38, 13.34], [9.411, 8.7, 11.47], [7.936, 2.78, 18.495], [8.625, 1.405, 6.082], [7.826, 6.732, 12.417], [2.862, 2.906, 7.122], [1.826, 6.92, 8.475], [10.411, 3.842, 6.033], [6.289, 4.444, 10.944], [6.499, 3.457, 7.356], [7.624, 4.631, 7.4], [4.256, 3.054, 6.201], [7.015, 5.874, 6.576], [8.949, 10.359, 5.66], [6.858, 9.207, 12.134], [7.37, 8.236, 5.534], [9.758, 10.281, 11.648], [3.783, 0.12, 7.23], [2.369, 4.294, 9.922], [3.461, 9.398, 6.198], [7.896, 8.104, 11.593], [7.291, 8.768, 8.74], [8.755, 1.414, 7.726], [4.74, 6.772, 12.9], [3.818, 6.019, 13.991], [7.663, 3.986, 10.271], [9.065, 0.256, 13.015], [5.052, 3.177, 13.882], [2.096, 7.242, 5.329], [6.136, 8.044, 7.85], [7.091, 1.838, 5.596], [6.493, 3.862, 14.266], [9.135, 4.276, 6.946], [0.604, 6.722, 5.816], [6.324, 7.329, 6.387], [3.176, 3.6, 8.581], [0.101, 2.32, 12.63], [0.86, 10.381, 11.786], [7.381, 2.374, 9.798], [7.843, 4.937, 8.964], [9.776, 2.42, 5.451], [7.47, 7.838, 10.021], [1.816, 8.31, 9.316], [1.421, 3.504, 6.616], [3.222, 7.095, 7.652], [8.972, 3.957, 11.233], [3.409, 7.758, 6.174], [8.639, 8.682, 7.781], [0.916, 5.606, 14.158], [4.869, 7.239, 5.665], [4.358, 7.677, 10.219], [10.0, 7.893, 5.552], [8.78, 8.806, 6.133], [2.823, 1.678, 10.948], [7.026, 10.352, 8.988], [0.17, 4.868, 12.867], [0.016, 3.637, 11.775], [2.244, 6.378, 13.633], [1.008, 3.632, 10.497], [5.224, 0.85, 7.005], [3.758, 9.966, 8.691], [5.142, 2.247, 12.601], [3.624, 4.479, 10.89], [0.204, 5.249, 5.196], [0.657, 6.54, 7.434], [3.325, 8.804, 9.786], [5.748, 2.313, 6.484], [9.274, 0.59, 10.28], [2.29, 9.66, 16.003], [6.484, 9.877, 19.543], [8.309, 2.732, 23.511], [1.282, 4.634, 15.387], [0.575, 3.085, 16.571], [5.315, 4.465, 19.391], [5.234, 8.068, 19.355], [4.113, 6.596, 15.466], [6.459, 7.975, 17.57], [3.059, 6.236, 23.504], [7.803, 6.424, 17.907], [10.751, 2.735, 23.454], [8.822, 1.4, 18.821], [8.311, 6.23, 23.506], [3.052, 9.736, 23.508], [10.705, 7.987, 21.497], [9.456, 7.984, 23.083], [9.47, 3.514, 18.035], [6.869, 9.732, 21.983], [4.736, 2.397, 15.283], [9.456, 0.981, 23.086], [4.207, 6.154, 19.423], [7.982, 4.478, 21.694], [4.914, 9.724, 15.007], [3.952, 9.847, 19.718], [4.203, 0.983, 23.084], [5.455, 0.982, 21.499], [7.984, 0.979, 21.698], [2.573, 9.794, 18.111], [5.456, 7.981, 21.497], [4.203, 7.985, 23.081], [4.205, 4.484, 23.085], [10.643, 0.855, 19.452], [7.443, 5.524, 16.076], [1.366, 1.719, 15.265], [1.619, 6.237, 21.978], [10.031, 1.341, 14.396], [6.697, 6.431, 19.729], [6.869, 6.231, 21.982], [7.983, 7.983, 21.696], [5.455, 4.482, 21.5], [10.706, 0.983, 21.498], [1.373, 9.67, 19.837], [10.752, 6.236, 23.451], [3.464, 0.64, 15.388], [9.439, 9.579, 19.309], [7.018, 2.095, 17.255], [2.733, 7.987, 21.689], [2.734, 0.986, 21.692], [4.1, 0.635, 17.456], [6.868, 2.729, 21.984], [6.262, 3.787, 16.344], [1.616, 9.736, 21.978], [6.865, 2.61, 19.813], [5.056, 0.992, 19.36], [10.747, 9.736, 23.453], [1.62, 2.735, 21.98], [3.058, 2.736, 23.509], [9.383, 6.111, 19.195], [3.202, 9.655, 11.181], [1.371, 6.236, 19.821], [3.908, 8.209, 17.798], [5.494, 9.732, 23.451], [9.456, 4.48, 23.081], [5.5, 2.732, 23.457], [5.502, 6.236, 23.457], [8.304, 9.732, 23.516], [2.734, 4.485, 21.694], [1.249, 0.96, 17.847], [0.25, 4.524, 19.408], [10.706, 4.481, 21.495], [10.496, 7.866, 19.292], [0.959, 2.692, 19.974], [9.429, 10.441, 15.83], [9.428, 3.014, 15.224], [8.027, 9.992, 17.622], [4.989, 8.185, 16.196], [2.878, 6.073, 17.58], [10.715, 8.602, 15.779], [4.943, 5.99, 11.081], [1.54, 4.249, 17.912], [3.988, 4.414, 13.81], [1.278, 8.027, 17.752], [4.773, 4.531, 17.348], [4.267, 2.8, 19.54], [10.253, 6.633, 14.632], [4.82, 2.542, 10.505], [4.838, 9.079, 12.813], [7.182, 4.341, 18.27], [8.363, 5.258, 13.966], [9.134, 7.88, 17.363]]}, "notes_on_the_results": {"known_limit": "Where our DFT code holds a lanthanide's 4f shell in the core, it uses pslibrary's PAW files with an added f projector. That projector was set by agreement with VASP, so a repeat in VASP isn't wholly independent. "}, "run_times": ["melt and quench of 2 cells with the learned potential PET-MAD, 64 runs (163 atoms): 2,687 to 6,973 s each on 4 vCPUs (AMD EPYC, Intel Xeon).", "r²SCAN relaxation in our DFT code, 128 runs (163 atoms): 160 to 1,145 s each on 16 vCPUs (AMD EPYC, Intel Xeon).", "HSE06 single point in our DFT code, 4 runs (163 atoms): 549 to 961 s each on 16 vCPUs (AMD EPYC, Intel Xeon)."]}